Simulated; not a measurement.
{"formula": "Zn3Te2Se", "space_group": "Cc", "property": "second-order optical susceptibility", "method": {"name": "r²SCAN perturbation theory to third order, for the electrons at low frequency with the ions held, on the structure from r²SCAN+rVV10", "program": "The DFT code, with our own scripts for the figures over directions", "known_error": "In our tests on 17 crystals with gaps over 1.5 eV in r²SCAN, a main entry was typically 15% from the one measured with infrared light and at worst 3 times it, in NaNO₂, and small entries were far rougher."}, "notes": ["The response has local fields but no excitons, and keeps r²SCAN's own gap, which is about 1.8 eV on its k-mesh, though a mesh can miss the band edges.", "d is half of χ⁽²⁾, in Voigt's notation with x along a, y along b and z normal to both. Symmetry, and Kleinman's at low frequency, gives the entries that aren't listed, and all change sign in the inverted crystal.", "A powder's d is Kurtz and Perry's root mean square over orientations, which ignores phase matching. The largest d is a size, without its sign.", "The values leave out spin–orbit coupling.", "The remaining notes are on the crystal's structure and ground state.", "The gap in r²SCAN+rVV10 is typically 20 to 30% too narrow, by our tests.", "With spin–orbit coupling a gap in r²SCAN+rVV10 is usually too narrow, so it needn't be nearer the real one than the gap without."], "structure": {"cell": {"a": 7.269, "b": 12.589, "c": 7.265, "beta": 109.43}, "sites": [["Zn", "4a", 0, 0.0751, 0], ["Zn", "4a", 0.0044, 0.2396, 0.5187], ["Zn", "4a", 0.0268, 0.4165, 0.0199], ["Te", "4a", 0.3847, 0.0846, 0.1374], ["Te", "4a", 0.3854, 0.253, 0.6371], ["Se", "4a", 0.3853, 0.42, 0.1382]], "relaxed_in": "r²SCAN+rVV10", "starting_structure": "a calculated one from the Alexandria database"}, "values": {"powder_d_pm_per_V": 34.9, "largest_d_with_pump_and_harmonic_polarised_alike_pm_per_V": 48.2, "light_polarised_for_that_d": "along z", "d_pm_per_V": {"d33": -48.2, "d12": -33.8, "d11": 33.2, "d32": 23.9, "d31": 23.5, "d13": -0.17}, "refractive_indices_for_light_polarised": {"at θ = 47° from z and φ = 0° from x": 2.722, "along b": 2.725, "at θ = 43° from z and φ = 180° from x": 2.73}, "miller_ratio_pm_per_V": 0.131}, "ground_state": {"method": "r²SCAN+rVV10", "program": "dft", "energy_above_hull_meV_per_atom": 13, "magnetic_order": "none"}, "notes_on_the_results": {"notes": ["Miller's ratio is the powder's d over the cube of the mean linear susceptibility. The run bounds its own numerical error at 0.09 pm/V in an entry of d."]}, "run_times": {"this_property": ["r²SCAN DFPT Raman tensors and χ⁽²⁾ with their ground state (12 atoms, 4×4×4 k-mesh, 6×6×6 k-mesh for the density and further k-points of its own for the field's response): 13 min on 16 vCPUs (AMD EPYC)."]}}